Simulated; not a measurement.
{"title": "On fluorinated α-Al₂O₃(0001), with 10.2 F per nm², one Al atom takes 2 SCH₃ in exchange for the surface's halide", "sort": "ligand exchange", "process": "A model of a step in thermal atomic layer etching. Materials and reagents are varied systematically, so this pair needn't be a known or workable etch.", "surface": "fluorinated α-Al₂O₃(0001), with 10.2 F per nm². The reacting atom is one of the top Al atoms, chosen for its bonds to F. As prepared it has 2 O and 2 F as neighbours, of which 1 F is terminal. But the starting surface here is a rebuilt form that a search found, 0.97 eV below the prepared one in r²SCAN+rVV10, in which the Al atom has moved 5.5 Å and has 3 F and 3 O as neighbours.", "notation": "Each energy is that of its equation's right side less the left, so it's negative where energy is released. What isn't in square brackets is a gas.", "series": [{"series": "On fluorides and fluorinated surfaces, a metal atom takes 2 SCH₃ in exchange for the surface's halide", "what_changes": "the surface", "here": "fluorinated α-Al₂O₃(0001), with 10.2 F per nm²"}, {"series": "On fluorinated α-Al₂O₃(0001), with 10.2 F per nm², one Al atom takes 2 of an anionic ligand in exchange for the surface's halide", "what_changes": "the ligand", "here": "SCH₃"}, {"series": "On fluorinated α-Al₂O₃(0001), with 10.2 F per nm², one Al atom takes one SCH₃ after another", "what_changes": "their number", "here": 2}], "method": {"slab": "The slab was cut from the bulk crystal, with 4 Al–O₃–Al layers, of which the lowest is held. Some of the top layer's O were each exchanged for two F, at places that were sought with the learned potential PET-MAD and ranked in r²SCAN+rVV10. Its back has the same ending, which is held too. For this record DFT relaxed all but the 42 held atoms of the slab's 154 (Al₅₆O₇₀F₂₈), in a periodic cell of 12.58 by 12.58 Å at 120° (1.37 nm²) that is 30 Å high.", "dft": "Plane-wave PAW DFT in our DFT code, with a cutoff of 570 eV (around which the plane waves fade out), the Γ point alone, Gaussian smearing of 0.02 eV and a dipole correction. Each gas is one molecule in a box, at the same cutoff. Structures were converged on r²SCAN+rVV10's own forces, to 0.03 eV/Å unless a doubt says otherwise, by our optimiser, in which a learned potential only chooses the next point. Each energy is then a single point with a search for lower electronic states, magnetic ones included. The values in HSE06-D3(BJ), rev-vdW-DF2, RPBE and ωB97M-V are such single points on r²SCAN+rVV10's structures, and not those methods' own minima or saddles. RPBE has no dispersion term, so can put a state that dispersion binds, as it does a large adsorbed molecule, far too high.", "search": "Each changed surface was searched with the potential PET-MAD-S 1.6, learned from r²SCAN without spin, with D3(BJ) added, in 432 to 672 relaxations from random starts, short hot dynamics, ligands placed anew and hops of anions. Only forms in which every ligand is whole and bonded to the reacting atom, and no other metal atom has moved by over 1.6 Å, were counted. Those counts include a deeper search, from new starts and with more moves of anions, for the starting surface, the surface with 1 SCH₃ on its Al atom and 1 F fewer, the surface with 2 SCH₃ on its Al atom and 2 F fewer and the surface without its Al atom and 3 F. The prepared surface stays the start unless DFT puts another form over 0.1 eV lower. A further search began from a form of the state before that DFT had relaxed. The vacancy was also searched without the limit on moves, which found nothing over 0.1 eV below the given form. More starts were then made from these states' forms and their relatives' (with other ligands, or more or fewer, on this slab or a like one), and most were first relaxed and ranked with a second learned potential. Such a start led DFT to the given form of [the starting surface], [the surface with 1 SCH₃ on its Al atom and 1 F fewer], [the surface with 2 SCH₃ on its Al atom and 2 F fewer] and [the surface without its Al atom and 3 F]. This record's counts and times leave out that ranking, and the starts that weren't kept. Molecules' shapes and spins were searched with the learned potential OrbMol-v2. DFT relaxed the lowest one or few of each, and its own lowest is given. A lower form may exist."}, "known_errors": ["This sort missed our check against the temperatures at which chlorosilanes and TiCl₄ begin to etch fluoride powders, which tests only an order. Over 17 cases, the energy of an atom's whole removal from one flat face in r²SCAN+rVV10 put 28 of 38 like pairs (74%) in the measured order, where the mark was 75% and chance gives 50%. Those cases rest on seven slabs, and no other ligand or sort of surface was tested.", "A search with twice the effort and another seed led DFT to a form of one of the changed surfaces over 0.1 eV lower in 11 of 46 repeated cases (by up to 1.33 eV). Those repeats were made without any deeper search. On halides, slabs with 1.5 to 2.1 times the atoms changed 12 cases' energies by 0.076 eV on average (2.1% of their mean size), and by at most 0.22. VASP, on the same structures and where it found the same total moments, changed 26 cases' energies by 0.035 eV on average (1.3% of their mean size), and by at most 0.18. A finer k-mesh changed 24 cases' energies by 0.007 eV on average (0.2% of their mean size), and by at most 0.08.", "With two or more ligands on the atom, one search alone can miss a far lower form. ", "Molecules and crystals passed our check of the changes between like cases, against measured or tabulated enthalpies, which include the vibrations that these energies lack. r²SCAN+rVV10's mean errors, with their shares of the enthalpies' mean size, were 0.17 eV (5%) for 19 sublimations of halides, 0.10 eV (9%) for 13 gaseous dimers and adducts, 0.31 eV (33%) for 9 gas reactions that each exchange two to four F for Cl (half of it from InF₃ alone) and 0.33 eV (35%) for 4 reactions that form gaseous acetylacetonates. In the first two groups its values mostly lie above the enthalpies. On r²SCAN+rVV10's structures the four shares were 4, 8, 50 and 52% in HSE06-D3(BJ); 11, 10, 39 and 46% in rev-vdW-DF2; 43, 42, 41 and 53% in RPBE; 4, 5, 35 and 24% in ωB97M-V.", "Energies are electronic ones, extrapolated to no smearing, with no zero-point, thermal or entropy terms and no spin–orbit coupling. They hold for this slab and coverage, and the slab's size wasn't varied for this case.", "These are differences between minima. No barrier was calculated, nor any decomposition of the ligands, and each gas is the one written molecule, though some would condense or form larger ones."], "values": [{"quantity": "energy to take up the last ligand from its acid", "definition": "[the surface with 1 SCH₃ on its Al atom and 1 F fewer] + CH₃SH → [the surface with 2 SCH₃ on its Al atom and 2 F fewer] + HF", "eV": {"r²SCAN+rVV10": 0.53, "HSE06-D3(BJ)": 0.26, "rev-vdW-DF2": 0.49, "RPBE": 0.84, "ωB97M-V": 0.49}, "agreement": "The 4 methods with dispersion agree on the sign, and span 0.27 eV, or 51% of r²SCAN+rVV10's value. RPBE, without dispersion, has the same sign as r²SCAN+rVV10."}, {"quantity": "energy for the atom to leave with its ligands", "definition": "[the surface with 2 SCH₃ on its Al atom and 2 F fewer] → [the surface without its Al atom and 3 F] + AlF(SCH₃)₂", "eV": {"r²SCAN+rVV10": 5.29, "HSE06-D3(BJ)": 5.45, "rev-vdW-DF2": 4.76, "RPBE": 3.07, "ωB97M-V": 5.21}, "agreement": "The 4 methods with dispersion agree on the sign, and span 0.69 eV, or 13% of r²SCAN+rVV10's value. RPBE, without dispersion, has the same sign as r²SCAN+rVV10."}, {"quantity": "energy for the atom to leave as its plain halide", "definition": "[the starting surface] → [the surface without its Al atom and 3 F] + AlF₃", "eV": {"r²SCAN+rVV10": 4.46, "HSE06-D3(BJ)": 4.29, "rev-vdW-DF2": 3.89, "RPBE": 2.86, "ωB97M-V": 4.3}, "agreement": "The 4 methods with dispersion agree on the sign, and span 0.57 eV, or 13% of r²SCAN+rVV10's value. RPBE, without dispersion, has the same sign as r²SCAN+rVV10."}, {"quantity": "energy of the whole removal from this site", "definition": "[the starting surface] + 2 CH₃SH → [the surface without its Al atom and 3 F] + AlF(SCH₃)₂ + 2 HF", "eV": {"r²SCAN+rVV10": 5.95, "HSE06-D3(BJ)": 5.59, "rev-vdW-DF2": 5.34, "RPBE": 4.3, "ωB97M-V": 5.82}, "agreement": "The 4 methods with dispersion agree on the sign, and span 0.61 eV, or 10% of r²SCAN+rVV10's value. RPBE, without dispersion, has the same sign as r²SCAN+rVV10."}], "states": {"about": "All of these are r²SCAN+rVV10's, unless a key names another method. An atom's number is its place in the cell, and a bonded neighbour is any atom within about 1.3 times the sum of the covalent radii. A slab's gap and edges are those of the whole thin slab at its k-points, surface states and underside included, so they aren't the material's own. Where a molecule has no bound empty level, its LUMO is a state of its box. The dipole is the whole cell's, and is positive where its positive end is on top. Numbers differ from state to state. Positions are those of the reacting atom, its ligands and their bonded neighbours, or of the atoms around a vacancy, with the vacuum along +z.", "each": [{"state": "the starting surface", "formula": "Al₅₆O₇₀F₂₈", "other_starts_relaxed_by_dft_lie_higher_by_eV": [0.2, 0.27, 0.4, 0.97], "bonded_neighbours_Å": {"Al144": "F136 1.73, F149 1.85, F150 1.91, O127 1.89, O125 1.92, O121 1.93"}, "bonds_that_tie_it_to_the_surface_Å": {"Al144": [1.73, 1.85, 1.89, 1.91, 1.92, 1.93]}, "bader_charges_e": {"Al144": 2.62}, "gap_eV": {"r²SCAN+rVV10": 5.84, "HSE06-D3(BJ)": 6.89}, "band_edges_from_the_vacuum_eV": {"r²SCAN+rVV10": {"highest_filled": -8.89, "lowest_empty": -3.05}, "HSE06-D3(BJ)": {"highest_filled": -9.8, "lowest_empty": -2.9}}, "dipole_e_Å": 0.89, "positions_Å": "O121 10.51 3.51 14.92; O125 9.64 1.13 14.73; O127 12.09 1.51 14.76; F136 9.49 2.67 16.96; Al144 10.77 1.96 16.04; F149 10.54 0.27 16.77; F150 12.40 2.51 16.88"}, {"state": "the surface with 1 SCH₃ on its Al atom and 1 F fewer", "formula": "Al₅₆CH₃SO₇₀F₂₇", "other_starts_relaxed_by_dft_lie_higher_by_eV": [0.08, 0.09, 0.37, 0.39, 0.59, 1.53, 1.53, 1.58, 1.58], "bonded_neighbours_Å": {"Al144": "F136 1.74, F149 1.88, O125 1.92, O127 1.92, O121 1.96, S154 2.39"}, "bonds_that_tie_it_to_the_surface_Å": {"Al144": [1.74, 1.88, 1.92, 1.92, 1.96]}, "ligands'_bonds_to_metal_atoms_Å": ["SCH₃: S154–Al144 2.39, S154–Al145 2.26"], "rise_from_its_starting_place_Å": 0.05, "bader_charges_e": {"Al144": 2.58, "S154": -0.9, "sum over the ligands": -0.72}, "gap_eV": {"r²SCAN+rVV10": 6.09, "HSE06-D3(BJ)": 7.21}, "dipole_e_Å": 1.24}, {"state": "the surface with 2 SCH₃ on its Al atom and 2 F fewer", "formula": "Al₅₆C₂H₆S₂O₇₀F₂₆", "other_starts_relaxed_by_dft_lie_higher_by_eV": [0.14, 0.14, 0.18, 2.53, 2.59, 2.6, 2.78], "bonded_neighbours_Å": {"Al144": "F149 1.76, O127 1.94, O125 1.94, O121 1.97, S158 2.41, S153 2.43"}, "bonds_that_tie_it_to_the_surface_Å": {"Al144": [1.76, 1.94, 1.94, 1.97]}, "ligands'_bonds_to_metal_atoms_Å": ["SCH₃: S153–Al144 2.43, S153–Al145 2.25", "SCH₃: S158–Al143 2.25, S158–Al144 2.41"], "rise_from_its_starting_place_Å": 0.11, "bader_charges_e": {"Al144": 2.54, "S153": -0.91, "S158": -0.89, "sum over the ligands": -1.48}, "gap_eV": {"r²SCAN+rVV10": 5.79, "HSE06-D3(BJ)": 6.7}, "band_edges_from_the_vacuum_eV": {"r²SCAN+rVV10": {"highest_filled": -7.96, "lowest_empty": -2.17}, "HSE06-D3(BJ)": {"highest_filled": -8.51, "lowest_empty": -1.81}}, "dipole_e_Å": 1.48, "positions_Å": "O121 10.51 3.52 14.94; O125 9.64 1.12 14.79; O127 12.11 1.52 14.87; Al143 9.85 -0.61 15.33; Al144 10.73 1.97 16.15; Al145 13.51 2.45 15.48; F149 9.34 2.72 16.93; S153 12.60 2.65 17.53; C154 12.45 4.45 17.85; H155 12.13 4.56 18.88; H156 11.69 4.89 17.20; H157 13.41 4.93 17.70; S158 10.27 0.00 17.45; C159 11.83 -0.86 17.85; H160 11.69 -1.93 17.73; H161 12.07 -0.64 18.89; H162 12.64 -0.53 17.21"}, {"state": "CH₃SH", "formula": "CH₄S", "bonded_neighbours_Å": {"H1": "S2 1.34"}, "bader_charges_e": {"H1": -0.06, "S2": 0.02}}, {"state": "HF", "formula": "HF", "bonded_neighbours_Å": {"H1": "F2 0.92"}, "bader_charges_e": {"H1": 0.72, "F2": -0.72}}, {"state": "the surface without its Al atom and 3 F", "formula": "Al₅₅O₇₀F₂₅", "other_starts_relaxed_by_dft_lie_higher_by_eV": [0.55, 0.56, 0.66, 0.76, 0.76, 0.93], "bonded_neighbours_Å": {"O125": "Al143 1.69, Al119 1.81, Al106 1.92", "O127": "Al144 1.74, Al113 1.78, Al106 1.87", "O121": "Al141 1.74, Al117 1.78, Al106 1.86", "Al141": "F147 1.64, F134 1.88, O133 1.74, O121 1.74", "Al143": "O125 1.69, O120 1.70, O129 1.71", "F148": "Al144 1.64", "Al119": "O133 1.77, O125 1.81, O88 1.90, O101 1.94, O98 2.00, F136 1.81", "F136": "Al119 1.81, Al110 1.83"}, "gap_eV": {"r²SCAN+rVV10": 5.66, "HSE06-D3(BJ)": 6.65}, "dipole_e_Å": 0.97, "positions_Å": "Al119 8.04 1.61 13.92; O121 10.47 3.60 14.77; O125 9.54 1.13 14.81; O127 12.18 1.55 14.78; F136 6.96 0.37 14.67; Al141 8.96 3.99 15.53; Al143 9.84 -0.53 15.00; F148 13.44 2.67 17.14"}, {"state": "AlF(SCH₃)₂", "formula": "AlC₂H₆S₂F", "other_starts_relaxed_by_dft_lie_higher_by_eV": [0.1], "bonded_neighbours_Å": {"Al1": "F2 1.65, S8 2.16, S3 2.16"}, "bader_charges_e": {"Al1": 2.39, "F2": -0.88, "S3": -0.82, "S8": -0.81}, "homo_lumo_gap_eV": {"r²SCAN+rVV10": 5.05, "HSE06-D3(BJ)": 5.56}, "positions_Å": "Al1 7.76 8.14 7.01; F2 7.81 6.64 6.34; S3 9.14 8.60 8.60; C4 10.05 7.01 8.75; H5 9.95 6.66 9.78; H6 9.67 6.26 8.07; H7 11.10 7.20 8.54; S8 6.32 9.58 6.31; C9 6.74 10.99 7.41; H10 7.74 11.35 7.21; H11 6.64 10.71 8.46; H12 6.02 11.78 7.18"}, {"state": "AlF₃", "formula": "AlF₃", "bonded_neighbours_Å": {"Al1": "F4 1.63, F3 1.63, F2 1.63"}, "bader_charges_e": {"Al1": 2.6, "F4": -0.87}}]}, "run_times": ["r²SCAN+rVV10 relaxation in our DFT code, with the learned potential PET-MAD choosing the steps, 38 runs (150 to 162 atoms): 70 to 509 s each on 16 vCPUs (AMD EPYC, AMD EPYC 9755, Intel Xeon, Intel Xeon 6975P-C).", "r²SCAN+rVV10 single point in our DFT code, with a search for lower electronic states, 37 runs (150 to 162 atoms): 54 to 229 s each on 16 vCPUs (AMD EPYC, AMD EPYC 9755, Intel Xeon, Intel Xeon 6975P-C).", "search for low forms with the learned potential PET-MAD and D3(BJ), 12 runs (150 to 162 atoms): 812 to 7,473 s each on 16 vCPUs (AMD EPYC, Intel Xeon).", "search for low forms with the learned potential PET-MAD and D3(BJ), 2 runs (154 atoms): 2,964 to 3,187 s each on 32 vCPUs (AMD EPYC, Intel Xeon).", "rev-vdW-DF2 single point in our DFT code, with a search for lower electronic states, 5 runs (150 to 162 atoms): 95 to 115 s each on 16 vCPUs (AMD EPYC 9755).", "RPBE single point in our DFT code, with a search for lower electronic states, 5 runs (150 to 162 atoms): 62 to 136 s each on 16 vCPUs (AMD EPYC 9755).", "HSE06-D3(BJ) single point in our DFT code, with a search for lower electronic states, 5 runs (150 to 162 atoms): 13 to 21 s each on one H100.", "ωB97M-V single point in our DFT code, with a search for lower electronic states, 5 runs (150 to 162 atoms): 32 to 39 s each on one H100.", "search for a molecule's low forms with the learned potential OrbMol-v2, 4 runs (2 to 12 atoms): 11 to 30 s each on 8 vCPUs (AMD EPYC).", "r²SCAN+rVV10 relaxation of a molecule in our DFT code, with the learned potential OrbMol-v2 choosing the steps, 5 runs (2 to 12 atoms): 12 to 58 s each on 16 vCPUs (AMD EPYC).", "r²SCAN+rVV10 single point of a molecule in our DFT code, with a search for lower electronic states, 5 runs (2 to 12 atoms): 29 to 83 s each on 8 vCPUs (AMD EPYC).", "rev-vdW-DF2 single point of a molecule in our DFT code, with a search for lower electronic states, 4 runs (2 to 12 atoms): 18 to 55 s each on 8 vCPUs (AMD EPYC).", "RPBE single point of a molecule in our DFT code, with a search for lower electronic states, 4 runs (2 to 12 atoms): 9 to 35 s each on 8 vCPUs (AMD EPYC).", "HSE06-D3(BJ) single point of a molecule in our DFT code, with a search for lower electronic states, 3 runs (2 to 6 atoms): 19 to 25 s each on 8 vCPUs (AMD EPYC).", "ωB97M-V single point of a molecule in our DFT code, with a search for lower electronic states, 3 runs (2 to 6 atoms): 63 to 85 s each on 8 vCPUs (AMD EPYC).", "HSE06-D3(BJ) single point of a molecule in our DFT code, with a search for lower electronic states (12 atoms): 43 s on 16 vCPUs (Intel Xeon).", "ωB97M-V single point of a molecule in our DFT code, with a search for lower electronic states (12 atoms): 174 s on 16 vCPUs (AMD EPYC)."]}